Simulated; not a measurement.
{"title": "The residual resistivity of RhAl (CsCl type) with vacancies on sites of Rh, 2.8 for each 100 of all its sites, which is 6% of its Rh sites", "composition, at.%": {"Rh": 48.5, "Al": 51.5}, "the perfect crystal": "RhAl (CsCl type), Pm-3m (221)", "series": ["The residual resistivity of RhAl (CsCl type) with vacancies on sites of Rh", "The residual resistivity of RhAl (CsCl type) with defects, about 3 for each 100 of all the crystal's sites", "The residual resistivity of aluminides with vacancies on sites of the other element, about 3 for each 100 of all the crystal's sites"], "method": "The Kubo–Greenwood formula, summed by our own script on the levels and velocities of plane-wave PAW DFT in VASP 6.6.1, in r²SCAN, PBEsol and LDA, all on structures that PBEsol relaxed at 400 eV on 2×2×2 k-points. Each method has one self-consistent run on each cell, on 8 other inequivalent k-points, at 400 eV, with a Gaussian smearing of 0.1 eV and the PBE PAW datasets Al and Rh. The runs have no spin, and no moments were tried. A periodic cell conducts perfectly by itself, so each one's conductivity, as a mean over directions, was summed with an added scattering rate η of 0.1 to 0.5 eV (a Lorentzian's half width), and fitted to 1/(ρ + aη) + cη. The result is the cells' mean ρ, and the extrapolation is our own. The atoms are at rest, so it leaves out phonons, as well as grain boundaries, surfaces, spin–orbit coupling and localisation beyond the cell.", "structures found by": "Three supercells of different shapes each had 106 Rh and 106 Al sites. In each, 6 random Rh atoms were taken out. Each cell was shaken and relaxed on the learned potential PET-MAD, and PBEsol then relaxed its atoms and its cell. The disorder is frozen in, and wasn't annealed. We didn't calculate whether the crystal would hold so much, or would hold it in this form, so a real film may instead have other defects, clusters or a second phase.", "our tests": "We compared about 680 of our results with about 3 defects for each 100 sites, in PBEsol, with the dilute limit by another method and program, which they needn't match exactly. In hosts with ample carriers, about 530 defects with no spin gave a median of 0.99 times that limit, with four fifths between 0.78 and 1.22 times, and all between 0.3 and 2.5. Another 70 weak scatterers, whose limit is under 5 µΩ·cm, gave 0.8 to 2.3 times, and 34 that were run with spin 0.2 to 1.9. In semimetals and other hosts with few carriers, 46 gave 0.1 to 3.3 times. That leaves out the cases that we call unresolved and ten whose guests lay in another place, and no larger amount was compared. The functionals share these errors, so their spread is no bound on them.", "lab check": "This method narrowly passed its lab check on crystals. r²SCAN (or PBEsol, for three with moments) was off by a factor of 1.32 on average, where our limit for passing is 1.35, against the measured residual resistivities of 21 crystals with 2 to 26% of vacancies or solutes. It gave 0.6 to 1.3 times the measured value, but 3.5 times for one nitride whose perfect crystal is unstable. It put in the right order all ten pairs that differ only in amount, and whose measured values differ by over 20%. None had interstitials or exchanged atoms, and none was of NiAl, TiN, Ru, Mo, Rh or Ir.", "doubts": ["Some of these results are doubtful; see the notes after them."], "results": {"r²SCAN": {"the residual resistivity, in µΩ·cm": 33.0, "the same from each cell alone, µΩ·cm": [38.9, 34.0, 26.1], "the same from η of 0.2 to 0.6 eV, µΩ·cm": 43.3, "the same for the perfect crystal, which should give zero, µΩ·cm": 0.7, "states at the Fermi level, per eV and atom": 0.21, "the perfect crystal's states there": 0.23}, "PBEsol": {"the residual resistivity, in µΩ·cm": 35.4, "the same from each cell alone, µΩ·cm": [40.1, 41.2, 25.0], "the same from η of 0.2 to 0.6 eV, µΩ·cm": 46.9, "the same for the perfect crystal, which should give zero, µΩ·cm": 0.7, "states at the Fermi level, per eV and atom": 0.23, "the perfect crystal's states there": 0.25}, "LDA": {"the residual resistivity, in µΩ·cm": 35.9, "the same from each cell alone, µΩ·cm": [40.3, 42.2, 25.2], "the same from η of 0.2 to 0.6 eV, µΩ·cm": 47.5, "the same for the perfect crystal, which should give zero, µΩ·cm": 0.7, "states at the Fermi level, per eV and atom": 0.23, "the perfect crystal's states there": 0.25}}, "the methods' range, as % of their mean": 8, "the resistivity over the number of defects for each 100 of all the sites, µΩ·cm": {"r²SCAN": 12, "PBEsol": 13, "LDA": 13}, "each element's rough share of the states at the Fermi level within the atoms' spheres, in r²SCAN, %": {"Rh": 94, "Al": 6}, "the relaxed cells, in PBEsol": {"density, g/cm³": 7.9, "the perfect crystal's density, g/cm³": 8.22, "swelling over the perfect crystal with as many sites, % by volume (unsure by 0.5 points or more)": -0.6, "the largest principal strain of any cell against the perfect crystal, at equal volumes, % (unsure by up to 2 points)": 0.2, "rms move of the atoms from their sites, Å": 0.05, "shortest and typical distance from an atom of the first element to the nearest of the second, Å": {"Rh–Rh": [2.91, 2.95], "Rh–Al": [2.51, 2.56], "Al–Al": [2.74, 2.95]}}, "the first cell": {"vectors, Å": [[-0.004, -11.854, 5.924], [2.966, -5.93, -11.856], [14.832, 2.968, 2.963]], "atoms, Å": [["Al", 4.38, -10.27, -7.47], ["Al", 4.45, -16.32, -4.44], ["Al", 4.5, -13.28, -4.51], ["Al", 4.45, -13.33, -1.49], ["Al", 4.47, -10.36, -4.49], ["Al", 4.44, -10.36, -1.48], ["Al", 4.5, -10.42, 1.56], ["Al", 4.48, -10.43, 4.4], ["Al", 4.45, -7.52, -7.42], ["Al", 4.51, -7.47, -4.52], ["Al", 4.44, -7.42, -1.49], ["Al", 4.44, -7.39, 1.5], ["Al", 4.39, -7.35, 4.51], ["Al", 4.45, -4.44, -7.42], ["Al", 4.46, -4.46, -4.47], ["Al", 4.44, -4.45, -1.49], ["Al", 4.46, -4.44, 1.47], ["Al", 7.39, -10.36, -7.38], ["Al", 4.5, -13.29, 1.53], ["Al", 4.48, -1.45, -1.54], ["Al", 4.5, -1.44, 1.55], ["Al", 7.45, -16.37, -4.38], ["Al", 7.36, -13.28, -4.51], ["Al", 7.4, -13.32, -1.49], ["Al", 7.39, -10.37, -4.48], ["Al", 7.41, -10.37, -1.48], ["Al", 7.34, -10.43, 1.56], ["Al", 7.35, -10.42, 4.39], ["Al", 7.42, -7.41, -7.42], ["Al", 7.36, -7.47, -4.51], ["Al", 7.4, -7.42, -1.48], ["Al", 7.4, -7.41, 1.5], ["Al", 7.4, -7.41, 4.46], ["Al", 10.37, -13.34, -4.46], ["Al", 7.46, -4.5, -7.47], ["Al", 7.4, -4.45, -4.45], ["Al", 7.4, -4.45, -1.48], ["Al", 7.41, -4.43, 1.49], ["Al", 7.43, -4.44, 4.44], ["Al", 7.35, -13.28, 1.53], ["Al", 7.35, -1.43, -1.54], ["Al", 7.37, -1.43, 1.54], ["Al", 10.32, -7.34, -7.47], ["Al", 10.32, -4.49, -10.32], ["Al", 10.37, -13.34, -1.48], ["Al", 10.38, -10.36, -4.45], ["Al", 10.37, -10.37, -1.48], ["Al", 10.39, -10.38, 1.48], ["Al", 10.38, -10.38, 4.44], ["Al", 10.37, -7.4, -4.45], ["Al", 10.37, -7.4, -1.48], ["Al", 10.38, -7.41, 1.48], ["Al", 10.37, -7.41, 4.45], ["Al", 13.34, -13.35, -4.45], ["Al", 10.31, -4.5, -7.46], ["Al", 10.36, -4.44, -4.45], ["Al", 10.36, -4.43, -1.49], ["Al", 10.38, -4.42, 1.48], ["Al", 10.39, -4.43, 4.45], ["Al", 10.37, -1.49, -4.45], ["Al", 10.37, -1.48, -1.48], ["Al", 10.39, -1.47, 1.48], ["Al", 13.36, -7.39, -7.41], ["Al", 10.39, 1.47, 1.48], ["Al", 13.35, -13.35, -1.49], ["Al", 13.35, -10.37, -4.45], ["Al", 13.35, -10.38, -1.49], ["Al", 13.36, -10.37, 1.47], ["Al", 13.35, -10.38, 4.43], ["Al", 13.33, -7.4, -4.46], ["Al", 13.34, -7.4, -1.49], ["Al", 13.35, -7.39, 1.47], ["Al", 13.35, -7.4, 4.45], ["Al", 13.36, -7.41, 7.41], ["Al", 13.35, -4.45, -7.41], ["Al", 13.4, -4.39, -4.4], ["Al", 13.41, -4.38, -1.56], ["Al", 13.35, -4.43, 1.48], ["Al", 13.36, -4.43, 4.46], ["Al", 16.33, -10.37, -4.44], ["Al", 13.41, -1.55, -4.4], ["Al", 13.42, -1.54, -1.56], ["Al", 13.36, -1.48, 1.48], ["Al", 13.42, -1.41, 4.52], ["Al", 13.36, 1.47, 1.47], ["Al", 16.38, -4.5, -7.35], ["Al", 16.32, -13.34, -1.49], ["Al", 16.32, -10.36, -1.49], ["Al", 16.33, -10.36, 1.47], ["Al", 1.48, -13.34, 1.47], ["Al", 16.36, -7.34, -4.5], ["Al", 16.3, -7.4, -1.49], ["Al", 1.5, -10.36, -1.49], ["Al", 1.49, -10.37, 1.49], ["Al", 1.49, -10.39, 4.46], ["Al", 16.32, -4.45, -4.45], ["Al", 16.26, -4.38, -1.56], ["Al", 1.49, -7.4, -1.48], ["Al", 1.49, -7.4, 1.5], ["Al", 4.52, -13.27, -7.34], ["Al", 16.27, -1.55, -4.4], ["Al", 1.44, -4.52, -4.53], ["Al", 1.5, -4.45, -1.5], ["Al", 1.44, -4.38, 1.53], ["Al", 1.49, -1.5, -1.49], ["Al", 4.4, -7.48, -10.3], ["Rh", 2.98, -11.89, -8.87], ["Rh", 2.97, -5.94, -11.85], ["Rh", 2.98, -14.81, -5.93], ["Rh", 2.97, -14.79, -2.98], ["Rh", 2.96, -11.83, -5.94], ["Rh", 2.97, -11.84, -2.98], ["Rh", 2.97, -11.85, 0.01], ["Rh", 2.92, -11.85, 2.96], ["Rh", 2.94, -8.9, -5.89], ["Rh", 2.96, -8.88, -2.95], ["Rh", 2.97, -8.89, 0.03], ["Rh", 2.97, -8.88, 2.99], ["Rh", 2.93, -5.9, -8.89], ["Rh", 3.02, -5.96, -5.95], ["Rh", 2.96, -5.94, -3.0], ["Rh", 2.97, -5.93, -0.01], ["Rh", 2.95, -5.89, 2.97], ["Rh", 2.97, -2.97, -5.93], ["Rh", 2.97, -2.97, -2.99], ["Rh", 2.97, -2.97, -0.02], ["Rh", 2.98, -0.04, 0.01], ["Rh", 5.94, -14.87, -5.92], ["Rh", 5.94, -14.82, -2.98], ["Rh", 5.93, -11.84, -3.0], ["Rh", 5.92, -11.84, -0.02], ["Rh", 5.99, -8.9, -8.9], ["Rh", 5.93, -8.92, -2.96], ["Rh", 5.92, -8.89, 0.04], ["Rh", 5.92, -8.85, 2.99], ["Rh", 5.91, -8.9, 5.94], ["Rh", 5.88, -5.96, -8.88], ["Rh", 5.96, -5.91, -5.95], ["Rh", 5.93, -5.98, -2.98], ["Rh", 5.93, -5.93, 0.0], ["Rh", 5.92, -5.92, 2.98], ["Rh", 5.94, -2.93, -5.93], ["Rh", 5.92, -3.01, -2.97], ["Rh", 5.93, -2.94, 0.0], ["Rh", 5.96, -2.98, 2.97], ["Rh", 5.93, 0.0, 0.01], ["Rh", 8.88, -14.77, -2.97], ["Rh", 8.91, -11.83, -5.93], ["Rh", 8.89, -11.82, -2.97], ["Rh", 8.88, -11.85, 0.01], ["Rh", 8.93, -11.85, 2.96], ["Rh", 8.9, -8.9, -5.94], ["Rh", 8.88, -8.88, -2.98], ["Rh", 8.89, -8.9, 0.01], ["Rh", 8.89, -8.9, 2.96], ["Rh", 8.88, -8.9, 5.93], ["Rh", 8.88, -5.94, -5.9], ["Rh", 8.88, -5.93, -2.94], ["Rh", 8.89, -5.92, 0.02], ["Rh", 8.9, -5.92, 2.97], ["Rh", 8.88, -2.97, -5.94], ["Rh", 8.85, -2.95, -2.97], ["Rh", 8.88, -2.95, 0.0], ["Rh", 8.91, -2.94, 2.97], ["Rh", 8.87, 0.0, 0.0], ["Rh", 11.85, -14.83, -2.97], ["Rh", 11.89, -11.85, -5.93], ["Rh", 11.86, -11.86, -2.97], ["Rh", 11.87, -11.86, 0.0], ["Rh", 11.9, -11.87, 2.95], ["Rh", 11.88, -8.88, -5.94], ["Rh", 11.85, -8.89, -2.96], ["Rh", 11.86, -8.89, -0.01], ["Rh", 11.87, -8.89, 2.95], ["Rh", 11.86, -8.89, 5.91], ["Rh", 11.9, -5.92, -8.9], ["Rh", 11.83, -5.92, -5.94], ["Rh", 11.86, -5.92, -2.97], ["Rh", 11.87, -5.91, -0.01], ["Rh", 11.87, -5.92, 2.96], ["Rh", 11.87, -5.92, 5.93], ["Rh", 11.86, -2.97, -5.93], ["Rh", 11.82, -2.97, -2.97], ["Rh", 11.88, -2.96, -0.01], ["Rh", 11.88, -2.95, 2.97], ["Rh", 11.87, -0.01, -0.01], ["Rh", 11.91, 0.0, 2.97], ["Rh", 14.84, -14.83, -3.0], ["Rh", 14.83, -11.87, -2.97], ["Rh", 14.83, -11.86, 0.0], ["Rh", 14.85, -11.82, 2.93], ["Rh", 14.85, -8.88, -5.93], ["Rh", 14.81, -8.91, -2.97], ["Rh", 14.83, -8.88, 0.0], ["Rh", 14.84, -8.85, 2.95], ["Rh", 14.8, -8.9, 5.92], ["Rh", 14.79, -5.92, -5.92], ["Rh", 14.81, -5.96, -2.98], ["Rh", 14.83, -5.91, -0.01], ["Rh", 14.84, -5.91, 2.96], ["Rh", 14.84, -5.95, 5.94], ["Rh", 14.83, -2.97, -5.97], ["Rh", 14.84, -2.97, 0.03], ["Rh", 14.84, -2.94, 3.0], ["Rh", 14.84, -0.02, -0.05], ["Rh", 14.85, 0.01, 2.93]]}, "notes_on_the_results": {"doubts": ["In r²SCAN, PBEsol and LDA a higher range of η moves the value by over 20%."]}, "run_times": ["relaxations with the learned potential PET-MAD, and not DFT, 4 runs (206 to 212 atoms): 36 to 42 s each on 4 vCPUs (AMD EPYC).", "PBEsol relaxation, in VASP, 4 runs (206 to 212 atoms): 643 to 1,280 s each on 32 vCPUs (AMD EPYC).", "r²SCAN single point with optical matrix elements, in VASP, 6 runs (206 to 212 atoms): 1,139 to 2,647 s each on 32 vCPUs (AMD EPYC, Intel Xeon).", "PBEsol single point with optical matrix elements, in VASP, 6 runs (206 to 212 atoms): 793 to 2,042 s each on 32 vCPUs (AMD EPYC, Intel Xeon).", "LDA single point with optical matrix elements, in VASP, 6 runs (206 to 212 atoms): 777 to 1,373 s each on 32 vCPUs (AMD EPYC, Intel Xeon)."]}